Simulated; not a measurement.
{"formula": "AgAl(SO4)2", "space_group": "C2/m", "property": "elastic stiffness", "method": {"name": "r²SCAN, from the stresses under strains of about 1% with the atoms relaxed, at 0 K", "program": "dft", "known_error": "In our tests of r²SCAN on semiconductors and insulators without moments, the bulk modulus was typically 6% from the measured one (167 crystals), and the shear modulus 4%, mostly too high (57)."}, "notes": ["The constants are the independent ones, in Voigt's notation, with x along a and y in the plane of a and b.", "The first three moduli are a polycrystal's, as Hill's means of Reuss's and Voigt's bounds, and they give the sound speeds and the Debye temperature. The hydrostatic bulk modulus is a single crystal's, in the limit of zero pressure. The minimum conductivity is Cahill's estimate of what vibrations alone would carry in the same solid fully disordered, at high temperature, and isn't the crystal's.", "An elastically stable crystal can still have unstable vibrations.", "The remaining notes are on the crystal's structure and ground state.", "r²SCAN puts Cu's and Ag's filled d levels too high, so such a compound's gap is typically 0.8 to 1.5 eV too narrow, and can close."], "caution": "Some of these results are doubtful; see the notes after them.", "values": {"bulk_modulus_GPa": 55.3, "shear_modulus_GPa": 26.1, "young_modulus_GPa": 67.7, "poisson_ratio": 0.3, "elastically_stable": true, "elastic_constants_GPa": {"C11": 121, "C12": 62.1, "C13": 29.8, "C22": 218, "C23": 40.4, "C33": 71.0, "C44": 22.4, "C55": 17.6, "C66": 42.1, "C15": 17.9, "C25": 15.1, "C35": 20.8, "C46": 21.6}, "density_g_per_cm3": 3.75, "hydrostatic_bulk_modulus_GPa": 35.5, "bulk_modulus_bounds_GPa": [35.5, 75.0], "shear_modulus_bounds_GPa": [17.3, 34.9], "universal_anisotropy_index": 6.2, "bulk_over_shear_modulus": 2.12, "young_moduli_along_x_y_z_GPa": [92.1, 176, 43.8], "linear_compressibilities_along_x_y_z_per_TPa": [7.62, 0.98, 19.6], "longitudinal_sound_speed_km_per_s": 4.9, "transverse_sound_speed_km_per_s": 2.64, "mean_sound_speed_km_per_s": 2.95, "debye_temperature_K": 382, "minimum_lattice_thermal_conductivity_W_per_m_K": 1.1}, "structure": {"cell": {"a": 7.917, "b": 5.048, "c": 7.249, "beta": 88.93}, "sites": [["Ag", "2a", 0, 0, 0], ["Al", "2c", 0, 0, 0.5], ["S", "4i", 0.3564, 0, 0.29], ["O", "4i", 0.2275, 0, 0.4394], ["O", "4i", 0.2888, 0, 0.1065], ["O", "8j", 0.0347, 0.2613, 0.6851]], "relaxed_in": "r²SCAN", "starting_structure": "a calculated one, made by putting other elements into a structure from the Materials Project or the Crystallography Open Database and relaxing it with the learned potential PET-OMat"}, "ground_state": {"method": "r²SCAN", "program": "dft", "energy_above_hull_meV_per_atom": 5, "magnetic_order": "none"}, "notes_on_the_results": {"notes": ["The crystal is so anisotropic that its polycrystal's moduli are only a rough guide."]}, "run_times": {"this_property": ["r²SCAN relaxation in a fixed cell for the elastic constants, 9 runs (12 atoms, 128 k-points): from 9 s (2 steps) to 23 s (7 steps) on 16 vCPUs (AMD EPYC), summing to 2.4 min."]}}